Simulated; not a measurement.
{"formula": "MgB12H12", "space_group": "Cc", "property": "electric field gradients and quadrupole couplings", "method": {"name": "r²SCAN+rVV10", "program": "dft", "known_error": "In our tests on 74 crystals, 83 quadrupole couplings of various elements lay typically 10% from the measured ones, and within 25% four times in five, though small ones can be far off."}, "notes": ["The gradients are for atoms at rest. Vzz is the tensor's principal value of largest size. A coupling is the size of eQVzz/h, for the isotope's tabulated quadrupole moment Q (Stone, IAEA, INDC(NDS)-0833, 2021). A site's number counts its element's sites in the structure's order.", "Our tests had no ²H.", "The remaining notes are on the crystal's structure and ground state.", "The gap in r²SCAN+rVV10 is typically 20 to 30% too narrow, by our tests."], "values": {"sites": {"Mg": {"Vzz_1e21_V_per_m2": 1.48, "asymmetry": 0.6, "isotope": "25Mg", "quadrupole_coupling_size_MHz": 7.13, "highest_NQR_line_MHz": 2.02}, "B1": {"Vzz_1e21_V_per_m2": -0.8, "asymmetry": 0.51, "Vzz_axis": "towards a neighbouring H", "isotope": "11B", "quadrupole_coupling_size_MHz": 0.785, "highest_NQR_line_MHz": 0.409}, "B2": {"Vzz_1e21_V_per_m2": -1.15, "asymmetry": 0.14, "Vzz_axis": "towards a neighbouring H", "isotope": "11B", "quadrupole_coupling_size_MHz": 1.13, "highest_NQR_line_MHz": 0.568}, "B3": {"Vzz_1e21_V_per_m2": -0.61, "asymmetry": 0.23, "Vzz_axis": "towards a neighbouring H", "isotope": "11B", "quadrupole_coupling_size_MHz": 0.602, "highest_NQR_line_MHz": 0.304}, "B4": {"Vzz_1e21_V_per_m2": -0.39, "asymmetry": 0.23, "Vzz_axis": "towards a neighbouring H", "isotope": "11B", "quadrupole_coupling_size_MHz": 0.381, "highest_NQR_line_MHz": 0.192}, "B5": {"Vzz_1e21_V_per_m2": -1.17, "asymmetry": 0.09, "Vzz_axis": "towards a neighbouring H", "isotope": "11B", "quadrupole_coupling_size_MHz": 1.15, "highest_NQR_line_MHz": 0.574}, "B6": {"Vzz_1e21_V_per_m2": -0.78, "asymmetry": 0.37, "Vzz_axis": "towards a neighbouring H", "isotope": "11B", "quadrupole_coupling_size_MHz": 0.763, "highest_NQR_line_MHz": 0.39}, "B7": {"Vzz_1e21_V_per_m2": -0.66, "asymmetry": 0.44, "Vzz_axis": "towards a neighbouring H", "isotope": "11B", "quadrupole_coupling_size_MHz": 0.651, "highest_NQR_line_MHz": 0.336}, "B8": {"Vzz_1e21_V_per_m2": -1.22, "asymmetry": 0.04, "Vzz_axis": "towards a neighbouring H", "isotope": "11B", "quadrupole_coupling_size_MHz": 1.2, "highest_NQR_line_MHz": 0.6}, "B9": {"Vzz_1e21_V_per_m2": -0.45, "asymmetry": 0.32, "Vzz_axis": "towards a neighbouring H", "isotope": "11B", "quadrupole_coupling_size_MHz": 0.445, "highest_NQR_line_MHz": 0.226}, "B10": {"Vzz_1e21_V_per_m2": -0.86, "asymmetry": 0.24, "Vzz_axis": "towards a neighbouring H", "isotope": "11B", "quadrupole_coupling_size_MHz": 0.842, "highest_NQR_line_MHz": 0.425}, "B11": {"Vzz_1e21_V_per_m2": -0.5, "asymmetry": 0.29, "Vzz_axis": "towards a neighbouring H", "isotope": "11B", "quadrupole_coupling_size_MHz": 0.494, "highest_NQR_line_MHz": 0.25}, "B12": {"Vzz_1e21_V_per_m2": -1.05, "asymmetry": 0.4, "Vzz_axis": "towards a neighbouring H", "isotope": "11B", "quadrupole_coupling_size_MHz": 1.03, "highest_NQR_line_MHz": 0.53}, "H1": {"Vzz_1e21_V_per_m2": 2.23, "asymmetry": 0.02, "isotope": "2H", "quadrupole_coupling_size_MHz": 0.154, "highest_NQR_line_MHz": 0.116}, "H2": {"Vzz_1e21_V_per_m2": 1.87, "asymmetry": 0.13, "isotope": "2H", "quadrupole_coupling_size_MHz": 0.129, "highest_NQR_line_MHz": 0.101}, "H3": {"Vzz_1e21_V_per_m2": 1.89, "asymmetry": 0.12, "isotope": "2H", "quadrupole_coupling_size_MHz": 0.131, "highest_NQR_line_MHz": 0.102}, "H4": {"Vzz_1e21_V_per_m2": 2.01, "asymmetry": 0.03, "isotope": "2H", "quadrupole_coupling_size_MHz": 0.139, "highest_NQR_line_MHz": 0.105}, "H5": {"Vzz_1e21_V_per_m2": 1.83, "asymmetry": 0.17, "isotope": "2H", "quadrupole_coupling_size_MHz": 0.127, "highest_NQR_line_MHz": 0.1}, "H6": {"Vzz_1e21_V_per_m2": 2.04, "asymmetry": 0.02, "isotope": "2H", "quadrupole_coupling_size_MHz": 0.141, "highest_NQR_line_MHz": 0.106}, "H7": {"Vzz_1e21_V_per_m2": 1.87, "asymmetry": 0.17, "isotope": "2H", "quadrupole_coupling_size_MHz": 0.129, "highest_NQR_line_MHz": 0.102}, "H8": {"Vzz_1e21_V_per_m2": 2.02, "asymmetry": 0.02, "isotope": "2H", "quadrupole_coupling_size_MHz": 0.139, "highest_NQR_line_MHz": 0.105}, "H9": {"Vzz_1e21_V_per_m2": 1.91, "asymmetry": 0.08, "isotope": "2H", "quadrupole_coupling_size_MHz": 0.132, "highest_NQR_line_MHz": 0.102}, "H10": {"Vzz_1e21_V_per_m2": 1.9, "asymmetry": 0.15, "isotope": "2H", "quadrupole_coupling_size_MHz": 0.132, "highest_NQR_line_MHz": 0.104}, "H11": {"Vzz_1e21_V_per_m2": 1.92, "asymmetry": 0.1, "isotope": "2H", "quadrupole_coupling_size_MHz": 0.133, "highest_NQR_line_MHz": 0.103}, "H12": {"Vzz_1e21_V_per_m2": 2.16, "asymmetry": 0.01, "isotope": "2H", "quadrupole_coupling_size_MHz": 0.15, "highest_NQR_line_MHz": 0.113}}}, "structure": {"cell": {"a": 6.517, "b": 11.862, "c": 10.852, "beta": 92.34}, "sites": [["Mg", "4a", 0.0111, 0.177, -0.0104], ["B", "4a", 0.0334, 0.1592, 0.6589], ["B", "4a", 0.0782, 0.2819, 0.5697], ["B", "4a", 0.0859, 0.039, 0.5673], ["B", "4a", 0.1595, 0.2355, 0.4236], ["B", "4a", 0.1668, 0.0872, 0.4208], ["B", "4a", 0.2401, 0.1623, 0.5585], ["B", "4a", 0.2511, 0.3431, 0.949], ["B", "4a", 0.3282, 0.4172, 0.0864], ["B", "4a", 0.3261, 0.269, 0.0849], ["B", "4a", 0.4037, 0.2201, 0.9398], ["B", "4a", 0.4129, 0.4619, 0.9395], ["B", "4a", 0.4572, 0.3404, 0.8482], ["H", "4a", 0.063, 0.1591, 0.7679], ["H", "4a", 0.0777, 0.343, 0.9071], ["H", "4a", 0.1528, 0.0463, 0.1138], ["H", "4a", 0.1365, 0.3676, 0.6154], ["H", "4a", 0.2035, 0.2188, 0.1443], ["H", "4a", 0.2101, 0.4683, 0.1451], ["H", "4a", 0.2757, 0.2877, 0.3616], ["H", "4a", 0.2879, 0.0383, 0.3618], ["H", "4a", 0.3349, 0.1349, 0.8958], ["H", "4a", 0.35, 0.453, 0.3908], ["H", "4a", 0.4131, 0.1651, 0.6], ["H", "4a", 0.4266, 0.3404, 0.7398]], "relaxed_in": "r²SCAN+rVV10", "starting_structure": "a guess, made by putting other elements into another crystal's structure, and relaxing or resizing it with learned potentials"}, "ground_state": {"method": "r²SCAN+rVV10", "program": "dft", "energy_above_hull_meV_per_atom": 0, "magnetic_order": "none"}, "notes_on_the_results": {"notes": ["By Löwdin's projections, B2's p orbital along the axis of Vzz holds 0.98 electrons, and the two across it 0.73 each on average; B5's p orbital along the axis of Vzz holds 0.98 electrons, and the two across it 0.72 each on average; B8's p orbital along the axis of Vzz holds 0.98 electrons, and the two across it 0.72 each on average. These counts move charge from anions to cations, so they compare only between sites with like neighbours, and to about 0.03 electron. In our tests such counts followed large changes of a gradient, but not always those of about 10%."]}, "run_times": {"this_property": ["r²SCAN+rVV10 single point with electric field gradients (50 atoms, 96 k-points): 28 s on 16 vCPUs (Intel Xeon).", "r²SCAN+rVV10 single point (50 atoms, 96 k-points): 45 s on 16 vCPUs (Intel Xeon).", "Together these used 19 vCPU-minutes."]}}